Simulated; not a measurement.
{"formula": "TlSrFe2Cl8", "space_group": "C2/m", "property": "Bader charges", "method": {"name": "r²SCAN+U+rVV10 (U = 2.5 eV on Fe), with Bader's analysis of the density", "program": "our DFT code", "known_error": "In our tests on over 100 crystals, our DFT code's and VASP's mean charges of an element differed by 0.01 e in the median, and by about 0.3 e at most, in perchlorates, where our DFT code's match a calculation with all the electrons."}, "notes": ["Sites are numbered by element in the order of the structure's list, and are given only where an element's atoms differ by 0.05 e or more.", "A Bader charge is not an oxidation state: in a salt it's usually smaller, and in an alloy it also counts how the atoms share the space.", "Our own script averages the atoms' charges, and gives any maximum of the density on a bond between two like atoms of a non-metal or metalloid to those atoms.", "Electrons between the atoms, as in an electride, count as an atom's unless the density has a maximum there.", "The values leave out spin–orbit coupling.", "The remaining notes are on the crystal's structure and ground state.", "r²SCAN+U+rVV10 can choose the wrong magnetic order, or give one to a crystal that really has none."], "caution": "The crystal's structure or ground state is in some doubt; see the notes after the results.", "structure": {"cell": {"a": 9.99, "b": 7.27, "c": 9.75, "beta": 95.96}, "sites": [["Tl", "2a", 0, 0, 0], ["Sr", "2c", 0, 0, 0.5], ["Fe", "4i", 0.4111, 0, 0.7436], ["Cl", "4i", 0.2902, 0, 0.5323], ["Cl", "4i", 0.315, 0, 0.9382], ["Cl", "8j", 0.0449, 0.2471, 0.7356]], "relaxed_in": "r²SCAN+U+rVV10 (U = 2.5 eV on Fe)", "starting_structure": "a calculated one from the Alexandria database"}, "values": {"mean_charges_e": {"Tl": 0.81, "Sr": 1.65, "Fe": 1.5, "Cl": -0.68}, "charges_of_unlike_sites_e": {"Cl1": -0.7, "Cl2": -0.64, "Cl3": -0.7}, "mean_basin_volumes_Å3": {"Tl": 33.0, "Sr": 19.4, "Fe": 12.1, "Cl": 32.9}}, "ground_state": {"method": "r²SCAN+U+rVV10", "program": "our DFT code", "energy_above_hull_meV_per_atom": 108, "magnetic_order": "ferromagnetic", "kind_of_order_is_decided_in_this_method": false}, "notes_on_the_results": {"notes": ["The basins leave out 4% of the cell, where the density is under 0.001 electrons per bohr³.", "The remaining notes are on the crystal's structure and ground state.", "The crystal's relaxation moved far from the starting structure.", "The magnetic order is undecided, since the lowest states are too close to rank with confidence.", "The ground state's Fermi level lies about 0.2 eV above a gap of about 1.2 eV, with 1 electron between them for every 12 atoms, and about 0.1 eV below a gap of about 1.5 eV, with 1 hole between them for every 12 atoms.", "The crystal comes out as a metal with its U, which suits insulators: a U favours moments, and an order of charges or orbitals that would open a gap can be missed."]}, "run_times": {"this_property": ["Our DFT code, r²SCAN+U+rVV10 single point with Bader charges (12 atoms, 256 k-points, spin-polarised): 41 s on 16 vCPUs (AMD EPYC)."]}}